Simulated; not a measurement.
{"formula": "Rb8O3Cl2", "space_group": "C2/m", "property": "effective masses", "method": {"name": "r²SCAN+rVV10 without spin–orbit coupling or phonons, as the bare bands' conductivity masses, averaged over each edge's carriers at 300 K", "program": "The DFT code and BoltzTraP2 26.3.1"}, "notes": ["A carrier's mass is the harmonic mean over directions.", "The distance to the next band is the least at one k-point, among the states within 0.1 eV of the edge.", "Values are capped at 50 mₑ. A heavier mass is only rough, and the interpolation's noise can make it far too light.", "Coordinates of k are in the reciprocal axes of the conventional cell."], "caution": "Some of these results are doubtful; see the notes after them.", "values": {"electron_mass_mₑ": 0.46, "electron_masses_by_direction_mₑ": {"at 21° from [101]": 0.48, "across that direction": 0.45}, "electron_density_of_states_mass_mₑ": 0.45, "effective_density_of_conduction_states_at_300_K_per_cm3": 7.5e+18, "conduction_bottom_at": "Γ", "distance_to_the_next_conduction_band_eV": 1.53, "hole_mass_mₑ": 12, "hole_masses_by_direction_mₑ": {"along c": 5.9, "along b": 13, "normal to the bc plane": "over 50"}, "hole_density_of_states_mass_mₑ": 12, "effective_density_of_valence_states_at_300_K_per_cm3": 1.1e+21, "valence_top_at": "zone-boundary point k = (0.5, 0.5, 0)", "distance_to_the_next_valence_band_eV": 0.0}, "structure": {"cell": {"a": 15.412, "b": 8.385, "c": 7.13, "beta": 109.17}, "sites": [["Rb", "4i", 0.095, 0, 0.4048], ["Rb", "4i", 0.3862, 0, 0.5108], ["Rb", "8j", 0.1011, 0.217, 0.8873], ["O", "2a", 0, 0, 0], ["O", "4h", 0, 0.2599, 0.5], ["Cl", "4i", 0.2747, 0, 0.8369]], "relaxed_in": "r²SCAN+rVV10", "starting_structure": "a calculated one from the Alexandria database"}, "ground_state": {"method": "r²SCAN+rVV10", "program": "dft", "energy_above_hull_meV_per_atom": 44, "magnetic_order": "none"}, "notes_on_the_results": {"notes": ["Holes, whose edge lies at the zone-boundary point k = (0.5, 0.5, 0): 5.94 mₑ along c, 13.1 along b and 2000 normal to the bc plane, with a harmonic mean of 12.2. Their density-of-states mass, with all bands and valleys, is 12.4 mₑ. At the edge's own wavevector, the next band lies 0.17 eV lower. Among the states within 0.1 eV of the edge, that vertical distance falls to zero.", "The gap of these bands, 0.99 eV, is well under HSE06's with spin–orbit coupling, 1.92, so their edges may be other states than the real ones, or have other shapes.", "The remaining notes are on the crystal's structure and ground state.", "At its size, the gap in r²SCAN+rVV10 is typically 20 to 40% too narrow, by our tests, and can be under half the real one."], "on_the_method": {"known_error": "We have no test on bands as narrow as its holes', whose masses depend strongly on the functional, and whose real carriers often hop as small polarons."}}, "run_times": {"this_property": ["r²SCAN+rVV10 single point with band energies, 5 runs (13 atoms, 60 k-points): from 5 s (bands at 40 k-points) to 48 s (bands at 320 k-points) on 16 vCPUs, summing to 99 s.", "r²SCAN+rVV10 single point with band energies (13 atoms, 60 k-points, bands at 1 k-point): 18 s on 4 vCPUs (Intel Xeon).", "BoltzTraP2, band interpolation and Boltzmann transport (13 atoms, 10 bands, 417 irreducible k-points): 7 s on 4 vCPUs (AMD EPYC).", "Together these used 28 vCPU-minutes."]}}